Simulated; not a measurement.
{"formula": "Ge3SiO8", "space_group": "P3_221", "property": "doping limits", "method": {"name": "r²SCAN supercells of the charged native defects, at one k-point, corrected for their size, and set against HSE06's band edges, with the energies of some that come near setting a limit from a larger supercell of 144 atoms", "program": "VASP 6.6.1, with our DFT code for the band edges and the permittivity, and pydefect 0.10.1 for the correction", "known_error": "Where two crystals' limits differed by 0.75 eV or more, the one with the lower value had reached the higher measured carrier density in 26 of 26 p-type pairs, mostly against three oxides, and 36 of 47 n-type ones, and in wide gaps the limits can be too hopeful by 0.7 eV or more."}, "notes": ["The limits are from vacancies of Ge, Si and O; interstitial Ge, Si and O; the antisites O on Si, O on Ge, Si on O, Ge on O and Ge on Si. Of the sites of O, only three were calculated. Net charges are in brackets, with any spin. With its electrons paired, each is taken at its usual charges, or, if it has none, at growing charges of both signs, up to one that is too great for it, and beyond 4 only as far as its ions' full charges lead. Unpaired electrons are tried where one of those states has a level for them. A listed state needn't be the defect's stable one anywhere in the gap, and at a high charge may include carriers that the host traps beside it. The supercell has 72 atoms, and its images lie 9.9 Å apart. There, at one mean-value k-point, away from Γ, VASP relaxed 201 defect structures with PBEsol, and then, with r²SCAN, each defect's best at each charge that it held. A relaxation stops, often at its first step in the second functional, once it is predicted to gain under 4 meV more in the first or 8 meV in the second, and that gain is counted. One that runs out of steps may have up to 50 meV left. The size correction (after Kumagai and Oba) uses a static permittivity of 5.5 to 5.7 by axis.", "A limit is the Fermi level at which the first of these native defects costs nothing, and says nothing of whether a dopant dissolves or is shallow.", "The remaining notes are on the crystal's structure and ground state.", "The gap in r²SCAN is typically 20 to 30% too narrow, by our tests."], "caution": "Some of these results are doubtful; see the notes after them.", "values": {"host_band_gap_eV": 5.85, "p_type_limit_above_valence_band_eV": null, "n_type_limit_below_conduction_band_eV": null, "growth_for_these_limits": "the best for each doping"}, "structure": {"cell": {"a": 9.944, "c": 5.6}, "sites": [["Ge", "3a", 0.2703, 0, "2/3"], ["Ge", "6c", 0.2274, 0.73, 0.0142], ["Si", "3a", 0.7774, 0, "2/3"], ["O", "6c", 0.0523, 0.7101, 0.109], ["O", "6c", 0.0579, 0.1987, 0.0944], ["O", "6c", 0.1476, 0.4494, 0.4339], ["O", "6c", 0.1943, 0.5485, 0.9233]], "relaxed_in": "r²SCAN", "starting_structure": "an ordered model of a disordered alloy, made by putting other elements into a structure from the Materials Project or the Crystallography Open Database and relaxing it with the learned potential PET-OMat"}, "ground_state": {"method": "r²SCAN", "program": "our DFT code", "energy_above_hull_meV_per_atom": 51, "magnetic_order": "none"}, "notes_on_the_results": {"notes": ["Aligned by the mean electrostatic potential, HSE06's valence-band top lies 0.86 eV below r²SCAN's, and its conduction-band bottom 0.37 eV above r²SCAN's, whose gap is 4.63 eV with the supercell's settings. HSE06 can make a gap this wide too narrow, and both limits too hopeful. In our tests the limits were up to 0.7 eV too hopeful in main-group oxides and nitrides, and the gaps fell shortest in salts, while those of titanates and a tantalate were about right. The chemical potentials are bounded by the crystal's competing phases, calculated in our DFT code with r²SCAN at 0 K, and by O₂ at 1000 K and 1 bar, with free energies from CODATA and the NIST-JANAF tables. Any lower form of its own formula is ignored. These energies put the crystal 51 meV per atom above its competing phases of other formulas, so it is taken as level with them, which narrows the chemical potentials' range or fixes them. No growth is in equilibrium with so unstable a crystal. Its own atoms' chemical potentials are on average 0.05 eV higher than those that are used, and one element's may be many times that, which could shift a limit either way.", "With r²SCAN, VASP also relaxed the defects that come within 0.2 eV of setting a limit in a larger supercell, of 144 atoms whose images lie 11.4 Å apart, and corrected them likewise. That changed their energies by +0.28 eV for the O vacancy (2+) and +0.37 eV for interstitial O (2−). The results include those changes, while the structures and the other defects' energies are the first cell's. The first cell alone gave a p-type limit of 1.20 eV and an n-type limit of −0.18 eV. In our tests, doubling the cell once more moved such defects' pinning levels by 0.03 eV on average, either way, and by 0.16 at most.", "p-type limit: not settled, since the whole cell rearranged around one form of Si on O (5+, spin 1/2), which might pin first. The structures that did settle put it at 1.07 eV or more, counted from the valence-band top into the gap. With the Fermi level at that value, the O vacancy (2+) costs nothing. This is with chemical potentials, counted from the elements at 0 K, of −3.25 eV for Ge, −6.86 eV for Si and −1.10 eV for O, in equilibrium with O₂ gas at 1000 K and 1 bar, solid GeO₂ from the Materials Project and solid SiO₂ from the Materials Project.", "In that growth, with the Fermi level at the valence-band top, the formation energies, in the order in which the donors would pin it, are −2.13 eV for the O vacancy (2+), −3.20 eV for Ge on O (4+), −3.02 eV for interstitial Ge (4+), −1.85 eV for interstitial Ge (3+, spin 1/2), −2.46 eV for interstitial Si (4+), −2.38 eV for Ge on O (5+, spin 1/2), −1.42 eV for interstitial Si (3+, spin 1/2), −0.63 eV for interstitial Ge (2+), −0.97 eV for Si on O (4+), 0.61 eV for Si on O (5+, spin 1/2), 0.51 eV for Ge on O (3+, spin 1/2), 1.06 eV for Si on O (3+, spin 1/2), 1.57 eV for Ge on O (2+), 4.85 eV for Si on O (2+), 3.41 eV for interstitial Ge (+, spin 1/2), 6.98 eV for O on Si (2+), 7.23 eV for O on Ge (2+), 5.35 eV for Ge on O (+, spin 1/2), 8.00 eV for O on Ge (+, spin 1/2), 8.01 eV for O on Si (+, spin 1/2) and 8.45 eV for Si on O (+, spin 1/2). Where a defect costs more at a greater charge, by these energies it never takes that charge with the Fermi level in the gap. For O on Si (4+), Si on O (6+) and Ge on O (6+) there is only a rough estimate from PBEsol, by which each would pin the Fermi level later. Around the O vacancy (2+), one Ge atom nearby moves 1.4 Å away from the site, and then has 4 O at 1.73 to 1.95 Å, while one other Ge atom moves 1.1 Å away from the site.", "n-type limit: not settled, since the whole cell rearranged around the Ge vacancy (4−), which might pin first. The structures that did settle put it at −0.36 eV or more, counted from the conduction-band bottom into the gap. Only with the Fermi level at that value would interstitial O (2−) cost nothing. This is with chemical potentials, counted from the elements at 0 K, of 0.00 eV for Ge, −3.61 eV for Si and −2.73 eV for O, in equilibrium with elemental Ge, solid GeO₂ from the Materials Project and solid SiO₂ from the Materials Project.", "In that growth, with the Fermi level at the conduction-band bottom, the formation energies, in the order in which the acceptors would pin it, are 0.73 eV for interstitial O (2−), 1.63 eV for Ge on O (2−), 5.13 eV for Ge on O (4−), 4.00 eV for Ge on O (3−, spin 1/2), 1.89 eV for Ge on O (−, spin 1/2), 2.24 eV for interstitial O (−, spin 1/2), 9.78 eV for Si on O (4−), 5.39 eV for Si on O (2−), 8.17 eV for Si on O (3−, spin 1/2), 8.58 eV for O on Ge (2−), 5.97 eV for Si on O (−, spin 1/2) and 10.82 eV for O on Ge (−, spin 1/2). Where a defect costs more at a greater charge, by these energies it never takes that charge with the Fermi level in the gap. For the Si vacancy (4−), O on Si (2−), O on Si (4−), O on Si (6−), a lower form of O on Ge (2−), O on Ge (4−), O on Ge (6−) and a lower form of Si on O (4−) there is only a rough estimate from PBEsol, by which each would pin the Fermi level later. Interstitial O (2−) has 2 Ge at 1.78 to 1.85 Å, and one O atom has moved 1.3 Å away from it.", "O on Ge (4+) and O on Ge (3+) are left out, since each doesn't hold that charge here, and takes electrons from the valence band or from distant atoms. Ge on Si (2−) and Ge on Si (−) are left out, since each doesn't hold that charge here, and gives electrons to the conduction band or to distant atoms. Whether a defect holds a charge was tested only in PBEsol or r²SCAN, so a state that is left out might be held with the Fermi level between r²SCAN's band edge and HSE06's. A hole or an electron in a wide orbital that is made of a band's own states is taken to move with that band's edge from r²SCAN to HSE06. The formation energies above include that change, which is 0.86 eV for Si on O (5+, spin 1/2), 0.74 eV for Si on O (4−) and 0.37 eV for Si on O (3−, spin 1/2)."]}, "run_times": {"this_property": ["Our DFT code, r²SCAN single point (36 atoms, 36 k-points): 34 s on 4 vCPUs (Intel Xeon 6975P-C).", "Our DFT code, HSE06 single point with band energies (36 atoms, 16 k-points, bands at 2 k-points): 92 s on 16 vCPUs (AMD EPYC).", "Our DFT code, r²SCAN single point with band energies (36 atoms, 36 k-points, bands at 4 k-points): 26 s on 4 vCPUs (AMD EPYC).", "Our DFT code, r²SCAN DFPT Γ-point phonons, permittivity and Born charges with their ground state (36 atoms, 36 k-points, further k-points of its own for the field's response): 3.3 min on 16 vCPUs (AMD EPYC).", "pydefect, finite-size charge corrections, 237 runs: 2 to 5 s each on 4 vCPUs, summing to 10 min.", "Our DFT code, r²SCAN DFPT permittivity and Born charges with their ground state (36 atoms, 36 k-points, further k-points of its own for the field's response): 45 s on 16 vCPUs (AMD EPYC).", "Our DFT code, RPA@r²SCAN dielectric matrix at one q-point with its ground state (36 atoms, 2 k-points, 2,000 empty bands, 150 eV screening cutoff): 2.3 min on 16 vCPUs (AMD EPYC).", "Our DFT code, DD-RSH-CAM single point (36 atoms, 16 k-points): 2.1 min on 16 vCPUs (AMD EPYC).", "Our DFT code, DD-RSH-CAM's screened stand-in single point with band energies (36 atoms, 16 k-points, bands at 2 k-points): 2.1 min on 16 vCPUs (AMD EPYC 9R45).", "Its runs, timed or not, include those on the perfect crystal, and any on an element, but not those behind its hull of competing phases."]}}